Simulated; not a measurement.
{"formula": "Cs2SO4", "space_group": "Pnma", "property": "point defect", "of": {"defect": "Ca on Cs's site", "site": ["Cs", "4c", 0.3264, 0.25, 0.9086]}, "method": {"name": "r²SCAN supercell at one k-point, searched from several starting structures in PBEsol, relaxed in VASP, given its energies by single points in our DFT code, corrected for its size, and set against HSE06's band edges", "program": "VASP 6.6.1 for the supercells' structures, with our DFT code for their energies, our DFT code for the band edges and the permittivity, and pydefect 0.10.1 for the correction", "known_error": "Twenty donors' levels were 0.15 eV from measured ones on average, but the seven deeper than 0.1 eV were 0.4 off and the worst 1.4; formation energies were 0.5 eV off for Schottky and Frenkel pairs, nearly all in halides, and a like calculation of neutral oxygen vacancies was 0.8 eV off. All those tests but the oxygen vacancies' had VASP's energies for the supercells, and not our DFT code's. The cells weren't relaxed again in our DFT code, which would usually change the energies only slightly. A capture's relaxation and emission peak are more sensitive to that."}, "notes": ["The remaining notes are on the crystal's structure and ground state.", "The gap in r²SCAN is typically 20 to 30% too narrow, by our tests."], "caution": "Some of these results are doubtful; see the notes after them.", "structure": {"cell": {"a": 8.279, "b": 6.259, "c": 10.962}, "sites": [["Cs", "4c", 0.0121, 0.25, 0.1982], ["Cs", "4c", 0.3264, 0.25, 0.9086], ["S", "4c", 0.2587, 0.25, 0.5828], ["O", "4c", 0.2026, 0.25, 0.4536], ["O", "4c", 0.4376, 0.25, 0.5881], ["O", "8d", 0.1949, 0.056, 0.6448]], "relaxed_in": "r²SCAN", "starting_structure": "a measured one from the Crystallography Open Database"}, "values": {"host_band_gap_eV": 7.02, "stable_charges": [1, 0], "further_charges_may_be_stable": true, "transition_levels": [{"charges": "+1/0", "above_valence_band_eV": 5.25, "below_conduction_band_eV": 1.77, "kind": "electron localised at the defect"}], "formation_energy_with_fermi_level_at_valence_band_top_eV": {"+1": -2.35, "0": 2.9, "-1": 10.74}, "formation_energy_with_fermi_level_in_mid_gap_eV": 1.16, "growth_for_these_energies": {"favours_the_defect": "most", "chemical_potentials_from_elements_at_0_K_eV": {"Ca": -4.06, "Cs": -1.97}, "in_equilibrium_with": ["solid CaO from the Materials Project", "solid CaS from the Materials Project", "solid Cs₂Ca₂(SO₄)₃ from the Materials Project"]}, "unpaired_electrons": {"+1": 0, "0": 1}, "capture_of_a_carrier": {"charge_before": 0, "captures": "hole", "zero_phonon_line_eV": 5.25, "relaxation_energy_eV": 3.86, "mean_phonon_energy_meV": 46, "huang_rhys_factor": 84.3, "classical_barrier_to_nonradiative_capture_eV": 0.12, "emission_peak_if_radiative_eV": 1.38, "emission_width_at_300_K_eV": 1.18}}, "ground_state": {"method": "r²SCAN", "program": "our DFT code", "energy_above_hull_meV_per_atom": 0, "magnetic_order": "none"}, "notes_on_the_results": {"notes": ["Charges from +1 to −1 were calculated, in a supercell of 56 atoms whose images lie 10.4 Å apart. There, at one mean-value k-point, away from Γ, VASP relaxed 13 defect structures with PBEsol, and then, with r²SCAN, the best at each charge that the defect held. A relaxation stops, often at its first step in the second functional, once it is predicted to gain under 4 meV more in the first or 8 meV in the second, and that gain is counted. One that runs out of steps may have up to 50 meV left. The size correction (after Kumagai and Oba) uses a static permittivity of 6.4 to 7.0 by axis. Of two sites it is on the one that is lowest at a charge of +1, by 0.06 eV in PBEsol. Its other charges were started only there, and on another site its levels may differ.", "Aligned by the mean electrostatic potential, HSE06's valence-band top lies 0.84 eV below r²SCAN's, and its conduction-band bottom 0.15 eV above r²SCAN's, whose gap is 6.03 eV with the supercell's settings. Unless it is said below, a deep level stays put while those edges move, so its depth changes by that edge's shift.", "The formation energies and levels are from single points in our DFT code with r²SCAN, at the same k-point, on the structures that VASP relaxed: the perfect cell's and the defect's at charges of +1, 0 and −1, and also as the trapped electron distorts it. The elements' energies are our DFT code's too, as the chemical potentials are. The structures, the spins, the orbitals that decide which states count and the relaxation that follows a capture are VASP's. So are r²SCAN's own gap and band edges above, and the energy by which the perfect crystal traps a carrier, which therefore compares only roughly with the energies here.", "At the level (+1/0) the electron is localised in an antibonding orbital around one O (one with 1 Ca, 4 Cs and 1 S neighbours). Its energy is taken from the orbital that it fills, in the distorted cell with that orbital empty, since r²SCAN would spread it out, and moves with the conduction-band bottom from r²SCAN to HSE06. It isn't known whether the defect can turn negative, since no starting structure put a second electron into the first one's distortion.", "At a charge of +1, it has 7 O at 2.28 to 3.71 Å and 4 S at 3.05 to 3.69 Å, where Cs had 11 O at 3.18 to 3.63 Å and 4 S at 3.58 to 3.73 Å (of which 4 O are now 3.53 to 4.15 Å away), and lies 0.8 Å off the site, and 3 O atoms have moved 1.3 to 1.7 Å towards the defect's site. At a charge of 0 the defect has the localised electron. 39% of its orbital is on one O, with 26% on one S and 28% in all on two more O nearby. The first O's bond to S, of 1.50 Å, lengthens by 0.57 Å, its bond to Ca, of 2.50 Å, shortens by 0.29 Å, and its 4 bonds to Cs, of 3.03 to 3.69 Å, shorten by between 0.12 and 0.31 Å. The O moves 0.44 Å relative to those neighbours.", "At a charge of 0 the defect can capture a hole from the valence-band top, which frees 5.25 eV. The atoms then move, by 6.5 amu^½ Å in mass-weighted distance, and give 3.86 eV to phonons, so the emission peaks at 1.38 eV. Of that relaxation, 0.36 eV is the correction for the cell's size, mostly for the ions' polarisation beyond it. The motion and its forces are only those within the cell. By the forces that set off that motion, the phonons' mean energy is 46 meV, and so the Huang–Rhys factor is 84. That makes the band 0.99 eV wide at half its height in the cold, and 1.18 eV at 300 K. The two states' parabolas cross 0.12 eV up, which is the classical barrier to capture without light. Any error in HSE06's gap passes into these energies. Stiff modes rule the phonons' mean energy, so the Huang–Rhys factor is a lower bound. The hole is taken from its band's edge, though by this method it first traps itself in this crystal, by 0.98 eV, which would lower the zero-phonon line by as much. In our tests in GaN, this method's emission peaks were 0.15 to 0.9 eV too low.", "By this method an electron also traps itself in the perfect crystal, by 0.71 eV, so no more than the rest of its depth binds it to the defect.", "O₂ is taken as no richer than at 1000 K and 1 bar, and all else is at 0 K. With the Fermi level less than 2.35 eV above the valence-band top its energy is below zero, so it would form until it had pushed the Fermi level back.", "Only the nearest neighbours are listed, so longer bonds may be left out. HSE06 often makes so wide a gap too narrow, by a few tenths of an eV or, in the widest, by over 2 eV, so levels may lie further from one edge or both than is given, and one just inside the true gap may be missed. The edges' error also passes into the formation energies of charged states, and of those with a shallow or localised carrier.", "The remaining notes are on the crystal's structure and ground state.", "Learned potentials relaxed some other structures of this formula and put them higher, and DFT didn't calculate them, so one may still be lower."]}, "run_times": {"this_property": ["Our DFT code, r²SCAN single point (28 atoms, 24 k-points): 21 s on 4 vCPUs (Intel Xeon).", "Our DFT code, HSE06 single point with band energies (28 atoms, 12 k-points, bands at 1 k-point): 99 s on 16 vCPUs (Intel Xeon).", "Our DFT code, r²SCAN single point with band energies (28 atoms, 54 k-points, bands at 4 k-points): 9 s on 16 vCPUs (AMD EPYC).", "Our DFT code, r²SCAN DFPT Γ-point phonons, permittivity and Born charges with their ground state (28 atoms, 24 k-points, further k-points of its own for the field's response): 76 s on 16 vCPUs (AMD EPYC).", "pydefect, finite-size charge corrections, 20 runs: 2 to 3 s each on 4 vCPUs (AMD EPYC), summing to 54 s.", "Our DFT code, r²SCAN single point, 5 runs (56 atoms, 1 k-point): from 23 s to 96 s (spin-polarised) on 4 vCPUs (Intel Xeon), summing to 3.8 min.", "Our DFT code, r²SCAN single point with band energies (28 atoms, 54 k-points, bands at 12 k-points): 84 s on 4 vCPUs (Intel Xeon).", "Its runs, timed or not, include those on the perfect crystal, and any on an element, but not those behind its hull of competing phases."]}}